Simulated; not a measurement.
{"formula": "KLiTlBr3", "space_group": "P2_1/m", "property": "spin–orbit splittings at the band edges", "method": {"name": "r²SCAN with spin–orbit coupling", "program": "dft", "known_error": "In our tests on 11 semiconductors with no atom heavier than tellurium, r²SCAN's split-off energies were typically 5% under the measured ones (in Carrier and Wei, arXiv:cond-mat/0403409), while its gaps are usually too narrow, and its spin splittings have had only one test against measurement (Sakano et al., arXiv:1205.3005)."}, "notes": ["The bands, and so the gap, were made self-consistent with spin–orbit coupling, with no atom moved.", "The crystal has an inversion, which with time reversal keeps every level twofold, so no band's spins are split.", "The ground state's gap with the coupling is from another run, whose band edges were sought in another way.", "Coordinates of k are in the reciprocal axes of the conventional cell.", "The remaining notes are on the crystal's structure and ground state.", "Without spin–orbit coupling, the gap in r²SCAN+rVV10 of a halide of Tl or Pb is typically about 10% too narrow.", "With spin–orbit coupling a gap in r²SCAN+rVV10 is usually too narrow, so it needn't be nearer the real one than the gap without."], "structure": {"cell": {"a": 9.802, "b": 4.296, "c": 9.677, "beta": 94.33}, "sites": [["K", "2e", 0.1458, 0.25, 0.1869], ["Li", "2e", 0.0923, 0.25, 0.5918], ["Tl", "2e", 0.6254, 0.25, 0.1865], ["Br", "2e", 0.1128, 0.25, 0.846], ["Br", "2e", 0.6188, 0.25, 0.8681], ["Br", "2e", 0.8356, 0.25, 0.5234]], "relaxed_in": "r²SCAN+rVV10", "starting_structure": "a calculated one from the Alexandria database"}, "values": {"r²SCAN_gap_without_the_coupling_eV": 4.02, "r²SCAN_gap_with_the_coupling_eV": 3.77, "valence_top_at": "near k = (0.5, 0.17, −0.5)", "conduction_bottom_at": "zone-boundary point k = (0.5, 0, −0.5)", "valence_spin_splitting_meV": 0, "valence_spin_splitting_coefficient_α_eV_Å": 0, "conduction_spin_splitting_meV": 0, "conduction_spin_splitting_coefficient_α_eV_Å": 0}, "ground_state": {"method": "r²SCAN+rVV10", "program": "dft", "energy_above_hull_meV_per_atom": 46, "magnetic_order": "none"}, "notes_on_the_results": {"notes": ["Without the coupling, neither edge is a threefold level that lies clear of the other bands, so no split-off energy is given."]}, "run_times": {"this_property": ["r²SCAN single point, 2 runs (12 atoms): 11 s (24 k-points) and 22 s (90 k-points) on 4 vCPUs (Intel Xeon).", "r²SCAN single point with band energies, 2 runs (12 atoms, 24 k-points): 4 s (bands at 43 k-points) and 14 s (bands at 73 k-points) on 16 vCPUs.", "r²SCAN+SOC single point with band energies (12 atoms, 24 k-points, with a search for the band edges over many further k-points): 10 s on 16 vCPUs (AMD EPYC).", "Together these used 9.7 vCPU-minutes."]}}